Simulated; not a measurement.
{"series": "Ions by the loss of CHF from fluoroethyl radicals, in the gas", "what_changes": "the number and places of the fluorines", "about": "These values are gathered from the members' own records, and the series may have further members that aren't given here. A pair of members is compared in the methods that have both. The methods disagree on it if two put it in opposite orders, each by more than any stated margin, and it's otherwise too close to tell if one is within that margin. Signs are counted likewise. A percentage is null where the mean size is within the margin. Agreement between methods doesn't show that they're right.", "quantities": [{"quantity": "the threshold at 0 K of dissociative ionisation, in eV", "methods_and_checks": ["A threshold is the least energy that an electron has to bring for the parts at rest, with no barrier or resonance calculated, and a negative one means that the step gives out energy. Single points in PySCF, in a triple-zeta basis with diffuse functions (quadruple zeta for CCSD(T)), on ωB97X-D3(BJ) structures, with a shared spin–orbit shift and, unless the value is vertical, zero-point energy. A member may never have been made. Each ion has the lowest form that any start reached. Other isomers weren't searched for, and may lie lower. The check that follows covers only the members that are marked as within it. On 16 measured thresholds of dissociative ionisation (of halomethanes, three hydrides and three carbonyls), ωB97M-V is off by a mean of 0.25 eV (2.1%), which passes the limit of 3% that was set beforehand, as do its trends."], "members": [{"member": "e⁻ + CH2FCHF → CH2F⁺ + CHF + 2 e⁻", "ωB97M-V": 12.68, "PBE0-D3(BJ)": 13.17, "r²SCAN-D4": 13.12, "B2GP-PLYP-D3(BJ)": 12.83, "CCSD(T)": 12.68}, {"member": "e⁻ + CHF2CHF → CHF2⁺ + CHF + 2 e⁻", "ωB97M-V": 12.32, "PBE0-D3(BJ)": 12.74, "r²SCAN-D4": 12.66, "B2GP-PLYP-D3(BJ)": 12.49, "CCSD(T)": 12.36}, {"member": "e⁻ + CF3CHF → CF3⁺ + CHF + 2 e⁻", "ωB97M-V": 12.79, "PBE0-D3(BJ)": 13.15, "r²SCAN-D4": 13.09, "B2GP-PLYP-D3(BJ)": 12.98, "CCSD(T)": 12.87}], "agreement": {"margin": 0.05, "all methods": {"on_each_member's_sign": {"agree": 3, "disagree": 0}, "on_each_pair's_order": {"agree": 2, "disagree": 0, "too_close_to_tell": 1}}, "PBE0-D3(BJ) against ωB97M-V": {"on_each_member's_sign": {"agree": 3, "disagree": 0}, "on_each_pair's_order": {"agree": 2, "disagree": 0, "too_close_to_tell": 1}, "mean_difference": 0.423, "mean_absolute_difference_as_percent_of_the_mean_size": 3.4, "mean_absolute_difference_in_changes_between_members_as_percent_of_their_mean_size": 27.7}, "r²SCAN-D4 against ωB97M-V": {"on_each_member's_sign": {"agree": 3, "disagree": 0}, "on_each_pair's_order": {"agree": 2, "disagree": 0, "too_close_to_tell": 1}, "mean_difference": 0.36, "mean_absolute_difference_as_percent_of_the_mean_size": 2.9, "mean_absolute_difference_in_changes_between_members_as_percent_of_their_mean_size": 29.8}, "B2GP-PLYP-D3(BJ) against ωB97M-V": {"on_each_member's_sign": {"agree": 3, "disagree": 0}, "on_each_pair's_order": {"agree": 3, "disagree": 0}, "mean_difference": 0.17, "mean_absolute_difference_as_percent_of_the_mean_size": 1.3, "mean_absolute_difference_in_changes_between_members_as_percent_of_their_mean_size": 8.5}, "CCSD(T) against ωB97M-V": {"on_each_member's_sign": {"agree": 3, "disagree": 0}, "on_each_pair's_order": {"agree": 3, "disagree": 0}, "mean_difference": 0.04, "mean_absolute_difference_as_percent_of_the_mean_size": 0.3, "mean_absolute_difference_in_changes_between_members_as_percent_of_their_mean_size": 17.0}}}, {"quantity": "the threshold at 0 K of dissociative attachment, with the electron on what remains, in eV", "methods_and_checks": ["A threshold is the least energy that an electron has to bring for the parts at rest, with no barrier or resonance calculated, and a negative one means that the step gives out energy. Single points in PySCF, in a triple-zeta basis with diffuse functions (quadruple zeta for CCSD(T)), on ωB97X-D3(BJ) structures, with a shared spin–orbit shift and, unless the value is vertical, zero-point energy. A member may never have been made. Each ion has the lowest form that any start reached. Other isomers weren't searched for, and may lie lower. Thresholds of attachment aren't checked against measurements."], "members": [{"member": "e⁻ + CH2FCHF → CH2F⁻ + CHF", "ωB97M-V": 3.52, "PBE0-D3(BJ)": 4.0, "r²SCAN-D4": 3.88, "B2GP-PLYP-D3(BJ)": 3.72, "CCSD(T)": 3.5}, {"member": "e⁻ + CHF2CHF → CHF2⁻ + CHF", "ωB97M-V": 2.97, "PBE0-D3(BJ)": 3.48, "r²SCAN-D4": 3.36, "B2GP-PLYP-D3(BJ)": 3.19, "CCSD(T)": 2.98}, {"member": "e⁻ + CF3CHF → CF3⁻ + CHF", "ωB97M-V": 2.04, "PBE0-D3(BJ)": 2.57, "r²SCAN-D4": 2.46, "B2GP-PLYP-D3(BJ)": 2.25, "CCSD(T)": 2.06}], "agreement": {"margin": 0.05, "all methods": {"on_each_member's_sign": {"agree": 3, "disagree": 0}, "on_each_pair's_order": {"agree": 3, "disagree": 0}}, "PBE0-D3(BJ) against ωB97M-V": {"on_each_member's_sign": {"agree": 3, "disagree": 0}, "on_each_pair's_order": {"agree": 3, "disagree": 0}, "mean_difference": 0.507, "mean_absolute_difference_as_percent_of_the_mean_size": 17.8, "mean_absolute_difference_in_changes_between_members_as_percent_of_their_mean_size": 3.4}, "r²SCAN-D4 against ωB97M-V": {"on_each_member's_sign": {"agree": 3, "disagree": 0}, "on_each_pair's_order": {"agree": 3, "disagree": 0}, "mean_difference": 0.39, "mean_absolute_difference_as_percent_of_the_mean_size": 13.7, "mean_absolute_difference_in_changes_between_members_as_percent_of_their_mean_size": 4.1}, "B2GP-PLYP-D3(BJ) against ωB97M-V": {"on_each_member's_sign": {"agree": 3, "disagree": 0}, "on_each_pair's_order": {"agree": 3, "disagree": 0}, "mean_difference": 0.21, "mean_absolute_difference_as_percent_of_the_mean_size": 7.4, "mean_absolute_difference_in_changes_between_members_as_percent_of_their_mean_size": 1.4}, "CCSD(T) against ωB97M-V": {"on_each_member's_sign": {"agree": 3, "disagree": 0}, "on_each_pair's_order": {"agree": 3, "disagree": 0}, "mean_difference": 0.00333, "mean_absolute_difference_as_percent_of_the_mean_size": 0.6, "mean_absolute_difference_in_changes_between_members_as_percent_of_their_mean_size": 2.7}}}]}